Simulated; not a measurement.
{"formula": "Cs2KAuO2", "space_group": "P4_2/mnm", "property": "relaxed structure and formation energy", "method": {"name": "r²SCAN+rVV10", "program": "dft"}, "notes": ["A learned potential took the relaxation's first steps, and DFT finished it. No distortion of lower symmetry was looked for, except any that an order of spins or orbitals brings, so the crystal may be unstable against one.", "The values with spin–orbit coupling rest on a further run, with no atom moved. All the others leave it out.", "The hull is built from a list of measured and predicted phases of these elements, in the same method. Most of those were relaxed by a learned potential and then loosely by DFT, which in a few left the potential's cell as it was.", "In our tests the cohesive energies of 22 transition metals missed by 0.4 eV per atom on average, and a compound carries its elements' errors in proportion.", "The formation energy is relative to bcc Cs, bcc K, fcc Au and O₂ molecules.", "Our list of phases has no other structure of this formula, so none was compared.", "In our tests on compounds of Rh, Ir, Pd, Pt or Au with oxygen or a halogen, the gap in r²SCAN+rVV10 was typically 30 to 50% narrower than HSE06's, which may itself be too wide."], "values": {"formation_energy_eV_per_atom": -1.149, "energy_above_hull_meV_per_atom": 39, "cohesive_energy_eV_per_atom": 3.15, "band_gap_eV": 1.79, "gap_is_direct": false, "least_direct_gap_eV": 1.89, "density_g_per_cm3": 5.63, "volume_Å3_per_atom": 26.24, "magnetic_order": "none", "formation_energy_with_spin_orbit_eV_per_atom": -1.149, "band_gap_with_spin_orbit_eV": 1.75, "least_direct_gap_with_spin_orbit_eV": 1.83, "dimensions_of_bonding": 3, "is_polar": false, "nearest_neighbours_Å": {"Au–O": 2.0, "K–O": 2.5, "Cs–O": 2.98}, "neighbours": {"Cs": "4 O at 2.98 Å [CsO₄ tetrahedron, angles 99 to 115°]", "K": "2 O at 2.50 Å (180° apart)", "Au": "2 O at 2.00 Å (180° apart)", "O": "1 Au at 2.00 Å, 1 K at 2.50 Å and 4 Cs at 2.98 Å [OAuKCs₄ octahedron, angles 81 to 98°]"}, "shortest_distances_of_other_pairs_Å": {"Cs–K": 3.73, "Cs–Au": 3.73, "Cs–Cs": 3.88, "K–Au": 3.88}, "lowest_mixture_of_other_formulas": [{"formula": "Cs3AuO2", "space_group": "P2_1/c", "share_of_atoms": 0.5, "formation_energy_eV_per_atom": -1.183, "structure_is_from": "the Materials Project"}, {"formula": "CsK2AuO2", "space_group": "Pnma", "share_of_atoms": 0.5, "formation_energy_eV_per_atom": -1.192, "structure_is_from": "the Materials Project"}], "energy_above_that_mixture_meV_per_atom": 39}, "structure": {"cell": {"a": 6.37, "c": 7.76}, "sites": [["Cs", "4d", 0, 0.5, 0.25], ["K", "2a", 0, 0, 0], ["Au", "2b", 0, 0, 0.5], ["O", "4f", 0.2776, 0.2776, 0]], "relaxed_in": "r²SCAN+rVV10", "before_relaxation": {"source": "a calculated one, made by putting other elements into a structure from the Materials Project or the Crystallography Open Database and relaxing it with the learned potential PET-OMat", "space_group": "P4_2/mnm", "cell": {"a": 6.447, "c": 8.19}, "sites": [["Cs", "4d", 0, 0.5, 0.25], ["K", "2a", 0, 0, 0], ["Au", "2b", 0, 0, 0.5], ["O", "4f", 0.2775, 0.2775, 0]]}}, "notes_on_the_results": {"notes": ["No moments survive from a start with parallel spins.", "The band gap is indirect, from Γ to a point near k = (0, 0, 0.36). At their nearest, the two edges' k-points lie 0.29 Å⁻¹ apart. The least direct gap lies at a point near k = (0, 0, 0.32). Here k is in the reciprocal axes of the conventional cell."], "on_the_method": {"known_error": "On compounds with a large volume per atom in our tests, it missed measured formation enthalpies by 0.06 eV per atom and volumes by 1.7% on average. Its competing phases and elements may have used any of our builds. Put on one zero, their energies agreed within 0.13 meV per atom in nine of ten, but about one magnetic run in fifty ended in another state."}}, "run_times": {"relaxation_and_ground_state": ["r²SCAN+rVV10 single point, 3 runs (12 atoms): from 8 s (3×3×3 k-mesh) to 20 s (128 k-points) on 4 vCPUs (Intel Xeon), summing to 44 s.", "r²SCAN+rVV10 relaxation (12 atoms, 36 k-points, 5 steps): 21 s on 4 vCPUs (Intel Xeon).", "r²SCAN+rVV10 single point with band energies (12 atoms, 36 k-points, bands at 43 k-points): 6 s on 16 vCPUs (Intel Xeon).", "r²SCAN+rVV10 single point with band energies (12 atoms, 36 k-points, bands at 9 k-points): 10 s on 4 vCPUs (Intel Xeon).", "r²SCAN+rVV10+SOC single point with band energies (12 atoms, 3×3×3 k-mesh, bands at 14 k-points): 6 s on 16 vCPUs (AMD EPYC).", "Together these used 8.2 vCPU-minutes."]}}